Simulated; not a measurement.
{"formula": "CuGa3As2Se2", "space_group": "P-4m2", "property": "point defect", "of": {"defect": "Mg on Cu's site"}, "method": {"name": "r²SCAN supercell at one k-point, searched from several starting structures in PBEsol, corrected for its size, and set against HSE06's band edges", "program": "VASP 6.6.1, with our DFT code for the band edges and the permittivity, and pydefect 0.10.1 for the correction", "known_error": "Twenty donors' levels were 0.15 eV from measured ones on average, but the seven deeper than 0.1 eV were 0.4 off and the worst 1.4; formation energies were 0.5 eV off for Schottky and Frenkel pairs, nearly all in halides, and a like calculation of neutral oxygen vacancies was 0.8 eV off."}, "notes": ["Charges from +1 to −1 were calculated, in a supercell of 64 atoms whose images lie 11.2 Å apart. There, at one mean-value k-point, away from Γ, VASP relaxed nine defect structures with PBEsol, and then, with r²SCAN, the best at each charge that the defect held. A relaxation stops, often at its first step in the second functional, once it is predicted to gain under 4 meV more in the first or 8 meV in the second, and that gain is counted. One that runs out of steps may have up to 50 meV left. The size correction (after Kumagai and Oba) uses a static permittivity of 11.5 to 12.3 by axis, from our DFT code's perturbation theory with r²SCAN. That functional gives this crystal a direct gap of only 0.30 eV, so the permittivity is a rough one, from a coarse k-mesh that avoids the points of high symmetry.", "The remaining notes are on the crystal's structure and ground state.", "r²SCAN puts Cu's and Ag's filled d levels too high, so such a compound's gap is typically 0.6 to 1.1 eV too narrow, and can close."], "caution": "Some of these results are doubtful; see the notes after them.", "values": {"host_band_gap_eV": 0.97, "stable_charges": [1, 0], "transition_levels": [{"charges": "+1/0", "above_valence_band_eV": 0.96, "below_conduction_band_eV": 0.01, "kind": "shallow donor"}], "formation_energy_with_fermi_level_at_valence_band_top_eV": {"+1": -0.21, "0": 0.76}, "formation_energy_with_fermi_level_in_mid_gap_eV": 0.28, "growth_for_these_energies": {"favours_the_defect": "most", "chemical_potentials_from_elements_at_0_K_eV": {"Mg": -2.03, "Cu": 0.0}, "in_equilibrium_with": ["the phases into which the crystal would decompose, in its place", "solid GaAs from the Materials Project", "solid GaSe from the Materials Project", "solid MgSe from the Materials Project"]}}, "structure": {"cell": {"a": 3.976, "c": 11.282}, "sites": [["Cu", "1a", 0, 0, 0], ["Ga", "1d", 0, 0, 0.5], ["Ga", "2f", 0.5, 0.5, 0.2484], ["As", "2g", 0, 0.5, 0.3737], ["Se", "2g", 0, 0.5, 0.8801]], "relaxed_in": "r²SCAN", "starting_structure": "a calculated one, made by putting other elements into a structure from the Materials Project or the Crystallography Open Database and relaxing it with the learned potential PET-OMat"}, "ground_state": {"method": "r²SCAN", "program": "our DFT code", "energy_above_hull_meV_per_atom": 9, "magnetic_order": "none"}, "notes_on_the_results": {"notes": ["Aligned by the mean electrostatic potential, HSE06's valence-band top lies 0.48 eV below r²SCAN's, and its conduction-band bottom 0.21 eV above r²SCAN's, whose gap is 0.29 eV with the supercell's settings. Unless it is said below, a deep level stays put while those edges move, so its depth changes by that edge's shift.", "The level (+1/0) is shallow: no deeper state of its electron was found by a search that began in PBEsol, and a hydrogen-like model with a calculated band mass of 0.083 free-electron masses binds it by under 0.01 eV.", "At a charge of +1, it has 4 Se at 2.53 Å, where Cu had 4 Se at 2.40 Å.", "These energies put the crystal 9 meV per atom above its competing phases of other formulas, which is within the functional's error, so it is taken as level with them, which narrows the chemical potentials' range or fixes them.", "At a charge of −1 the extra electrons spread widely from each of the search's usual starting structures that settled in PBEsol, whose conduction band lies too low. So four distorted starting structures were relaxed again at a k-point where that band lies 0.74 eV higher. The lowest structure that kept those electrons localised was relaxed in r²SCAN at the usual k-point, and kept them there too.", "With the Fermi level at the valence-band top, the formation energy is 3.07 eV at a charge of −1. By these runs that charge is never stable, and in a larger cell the defect may not keep it.", "With the Fermi level less than 0.21 eV above the valence-band top its energy is below zero, so it would form until it had pushed the Fermi level back.", "With so narrow a gap in r²SCAN the bands are far from parabolic, so the band mass is rough, and so is a shallow level's depth. Only the nearest neighbours are listed, so longer bonds may be left out."]}, "run_times": {"this_property": ["Our DFT code, r²SCAN single point (8 atoms, 50 k-points): 9 s on 4 vCPUs (AMD EPYC).", "Our DFT code, HSE06 single point with band energies, 2 runs (8 atoms, 147 k-points): 71 s (bands at 2 k-points) and 2.4 min (bands at 5 k-points) on 16 vCPUs (AMD EPYC).", "Our DFT code, HSE06 single point (8 atoms, 147 k-points): 47 s on 16 vCPUs (AMD EPYC).", "Our DFT code, r²SCAN single point with band energies (8 atoms, 150 k-points, bands at 4 k-points): 14 s on 4 vCPUs (AMD EPYC).", "Our DFT code, r²SCAN DFPT permittivity and Born charges with their ground state (8 atoms, 50 k-points): 4.5 min on 4 vCPUs (AMD EPYC).", "Our DFT code, r²SCAN DFPT Γ-point phonons with their ground state (8 atoms, 50 k-points): 24 min on 4 vCPUs (AMD EPYC).", "pydefect, finite-size charge corrections, 9 runs: 2 to 3 s each on 4 vCPUs, summing to 19 s.", "Its runs, timed or not, include those on the perfect crystal, and any on an element, but not those behind its hull of competing phases."]}}